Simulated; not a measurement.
{"formula": "NiCmO3", "space_group": "Pnma", "property": "magnetic ground state among collinear orders", "method": {"name": "r²SCAN+U (U = 2.4 eV on Ni)", "program": "dft", "known_error": "On oxides and halides with a U in our tests, it told rightly whether a magnet has a net moment or is an antiferromagnet in 158 of 184, missed measured ordered moments by 0.3 μB on average, and gave an order to 10 of 11 that really have none."}, "notes": ["The moments are spins alone, and a site's is that within a sphere whose radius is about 0.4 of its atom's shortest bond.", "A label such as O1 counts that element's sites, in the structure's order.", "The values with spin–orbit coupling rest on a further run, with no atom moved and the spins started along c. All the others leave it out.", "The polarisation is averaged over about 0.1 eV.", "Nearly all the compounds of Cm from which the hull is built are copies of like elements' compounds, so a missing competing phase is likelier than usual.", "The fillings of the 5f orbitals in these states weren't compared, so some of the difference between them may not be a coupling of the spins."], "caution": "Some of these results are doubtful; see the notes after them.", "values": {"magnetic_order": "ferromagnetic", "kind_of_order_is_decided_in_this_method": true, "net_moment_μB_per_formula_unit": 8.0, "magnetisation_T": 1.67, "site_moments_μB": {"Ni": 1.27, "Cm": 6.31, "O1": -0.07, "O2": -0.07}, "spin_polarisation_at_fermi_level_percent": 100, "whole_band_gap_of_the_insulating_spin_eV": 3.01, "with_spin_orbit": {"sizes_of_spin_moments_μB": {"Ni": 1.3, "Cm": 6.07}, "net_spin_moment_μB_per_formula_unit": 7.83}, "without_it_on_the_same_k_points": {"sizes_of_spin_moments_μB": {"Ni": 1.26, "Cm": 6.31}, "net_spin_moment_μB_per_formula_unit": 8.0}, "list_of_orders": [{"order": "parallel spins", "energy_meV_per_magnetic_atom": 0}, {"order": "spins opposed in 1/4 of the Cm–Ni pairs at 3.09 Å, 1/4 at 3.23 Å, half of the Ni–Ni pairs at 3.80 Å, none at 3.84 Å and half of the Cm–Cm pairs at 5.11 Å", "energy_meV_per_magnetic_atom": 27}, {"order": "spins opposed in none of the Cm–Ni pairs at 3.09 Å, half at 3.23 Å, none of the Ni–Ni pairs at 3.80 Å, half at 3.84 Å and half of the Cm–Cm pairs at 5.11 Å", "energy_meV_per_magnetic_atom": 44}, {"order": "Cm opposed to Ni (spins opposed in all of the Cm–Ni pairs at 3.09 Å, all at 3.23 Å, none of the Ni–Ni pairs at 3.80 Å, none at 3.84 Å and none of the Cm–Cm pairs at 5.11 Å)", "energy_meV_per_magnetic_atom": 45}, {"order": "spins opposed in half of the Cm–Ni pairs at 3.09 Å, half at 3.23 Å, all of the Ni–Ni pairs at 3.80 Å, all at 3.84 Å and all of the Cm–Cm pairs at 5.11 Å", "energy_meV_per_magnetic_atom": 186}]}, "structure": {"cell": {"a": 5.507, "b": 7.599, "c": 5.343}, "sites": [["Ni", "4a", 0, 0, 0], ["Cm", "4c", 0.0574, 0.25, 0.4863], ["O", "4c", 0.4803, 0.25, 0.588], ["O", "8d", 0.2056, 0.5463, 0.7053]], "relaxed_in": "r²SCAN+U (U = 2.4 eV on Ni)", "starting_structure": "a guess, made by putting other elements into another crystal's structure, with its cell estimated from like compounds, by learned potentials and a fit to DFT's volumes"}, "ground_state": {"method": "r²SCAN+U", "program": "dft", "energy_above_hull_meV_per_atom": 15}, "notes_on_the_results": {"notes": ["By their coarse meshes of k-points, the list's energies can be several meV off.", "The pairs that O bridges at over 140° are Ni–O–Ni at 3.80 Å (151°) and 3.84 Å (151°); and Cm–O–Cm at 5.11 Å (160°).", "This is the lowest state found from 15 collinear starts. The list's distances and energies, per Ni or Cm atom, are from rougher runs with fewer k-points, on the structure relaxed from parallel spins. With the two compared states relaxed and with the full k-points, the best other state lies 26 meV per Ni or Cm atom higher. The list leaves out further states, from +48 up.", "The electrons with a U may settle in several states, and this is the lowest that a search found in this cell.", "It is a half-metal, with its gap in the minority spin.", "The crystal comes out as a metal with its U, which suits insulators: a U favours moments, and an order of charges or orbitals that would open a gap can be missed.", "Spin–orbit coupling takes the ground state's density of states at the Fermi level from 0.25 to 0.43 per eV per atom."]}}